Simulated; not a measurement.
{"formula": "Y2Fe3B6", "space_group": "Cmmm", "property": "magnetic ground state among collinear orders", "method": {"name": "r²SCAN", "program": "dft", "known_error": "On metals of V to Ni other than oxides and halides in our tests, it told rightly whether a magnet has a net moment or is an antiferromagnet in 82 of 96, made strong magnets' net moments 14% too large on average, and gave moments to 13 of 22 that have no magnetic order. Its competing phases and elements may have used any of our builds. Put on one zero, their energies agreed within 0.13 meV per atom in nine of ten, but about one magnetic run in fifty ended in another state."}, "notes": ["The moments are spins alone, and a site's is that within a sphere whose radius is about 0.4 of its atom's shortest bond.", "A label such as Fe1 counts that element's sites, in the structure's order.", "r²SCAN puts the magnetic metals Cr, Fe and Co too low in energy beside many of their compounds, so one that has been made can seem unstable, most of all where that element is among its competing phases.", "Plain r²SCAN's moments in the antiferromagnetic metals that we tested were about right where the measured ones are large, but 1 to 2 μB too high where those are about 2 μB or less. Plain r²SCAN also gives moments, small or large, to many metals that have no magnetic order."], "caution": "Some of these results are doubtful; see the notes after them.", "values": {"magnetic_order": "antiferromagnetic", "kind_of_order_is_decided_in_this_method": true, "net_moment_μB_per_formula_unit": 0.0, "site_moments_μB": {"Y": [0.03, -0.03], "Fe1": [2.26, -2.26], "Fe2": [2.02, -2.02], "B2": [0.04, -0.04]}, "list_of_orders": [{"order": "the ground state's order (spins opposed in none of the Fe1–Fe2 pairs at 2.35 Å, all of the Fe2–Fe2 pairs at 4.41 Å and half at 4.53 Å)", "energy_meV_per_magnetic_atom": -24}, {"order": "spins opposed in none of the Fe1–Fe2 pairs at 2.35 Å, none of the Fe2–Fe2 pairs at 4.41 Å and all at 4.53 Å", "energy_meV_per_magnetic_atom": -23}, {"order": "parallel spins", "energy_meV_per_magnetic_atom": 0}, {"order": "spins opposed in all of the Fe1–Fe2 pairs at 2.35 Å, all of the Fe2–Fe2 pairs at 4.41 Å and half at 4.53 Å", "energy_meV_per_magnetic_atom": 223}]}, "structure": {"cell": {"a": 7.62, "b": 8.949, "c": 3.481}, "sites": [["Y", "4i", 0, 0.2151, 0], ["Fe", "2c", 0.5, 0, 0.5], ["Fe", "4g", 0.292, 0, 0], ["B", "4h", 0.1195, 0, 0.5], ["B", "8q", 0.2345, 0.3469, 0.5]], "relaxed_in": "r²SCAN", "starting_structure": "a calculated one from the Alexandria database"}, "ground_state": {"method": "r²SCAN", "program": "dft", "energy_above_hull_meV_per_atom": 29}, "notes_on_the_results": {"notes": ["By their coarse meshes of k-points, the list's energies can be several meV off.", "Spins are parallel out to 3.48 Å, and opposed in all of the Fe2–Fe2 pairs at 4.45 Å and in half at 4.52 Å. The spins form (110) layers 1.2 to 3.4 Å apart, three up and three down.", "This is the lowest state found from 19 collinear starts. The list's distances and energies, per Fe, are from rougher runs with fewer k-points, on the structure relaxed from parallel spins. With the two compared states relaxed and with the full k-points, this state lies 27 meV per Fe below parallel spins. The list leaves out further states, from +89 up."]}}